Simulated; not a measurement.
{"formula": "BeSiAsP", "space_group": "I2_12_12_1", "property": "point defect", "of": {"defect": "As on P's site"}, "method": {"name": "r²SCAN supercell at one k-point, searched from several starting structures in PBEsol, corrected for its size, and set against HSE06's band edges", "program": "VASP 6.6.1, with our DFT code for the band edges and the permittivity, and pydefect 0.10.1 for the correction"}, "notes": ["Charges from +2 to −2 were calculated, in a supercell of 48 atoms whose images lie 9.8 Å apart. There, at one mean-value k-point, away from Γ, VASP relaxed 13 defect structures with PBEsol, and then, with r²SCAN, the best at each charge that the defect held. A relaxation stops, often at its first step in the second functional, once it is predicted to gain under 4 meV more in the first or 8 meV in the second, and that gain is counted. One that runs out of steps may have up to 50 meV left. The size correction (after Kumagai and Oba) uses a static permittivity of 10.1 to 10.5 by axis.", "An electron that might trap itself beside it wasn't sought. Only the nearest neighbours are listed, so longer bonds may be left out.", "The remaining notes are on the crystal's structure and ground state.", "The gap in r²SCAN is typically 20 to 30% too narrow, by our tests."], "caution": "Some of these results are doubtful; see the notes after them.", "values": {"host_band_gap_eV": 1.53, "stable_charges": [0], "transition_levels": [], "formation_energy_with_fermi_level_at_valence_band_top_eV": {"0": 0.03}, "formation_energy_with_fermi_level_in_mid_gap_eV": 0.03, "growth_for_these_energies": {"favours_the_defect": "most", "chemical_potentials_from_elements_at_0_K_eV": {"As": 0.0, "P": -0.31}, "in_equilibrium_with": ["the phases into which the crystal would decompose, in its place", "solid BeSiAs₂ from the Materials Project", "solid BeSiP₂ from the Materials Project"]}}, "structure": {"cell": {"a": 5.221, "b": 5.233, "c": 10.416}, "sites": [["Be", "4c", 0, 0.25, 0.119], ["Si", "4c", 0, 0.25, 0.6213], ["As", "4a", 0.7692, 0, 0.25], ["P", "4b", 0.25, 0.0107, 0]], "relaxed_in": "r²SCAN", "starting_structure": "a calculated one from the Open Quantum Materials Database"}, "ground_state": {"method": "r²SCAN", "program": "our DFT code", "energy_above_hull_meV_per_atom": 8, "magnetic_order": "none"}, "notes_on_the_results": {"notes": ["Aligned by the mean electrostatic potential, HSE06's valence-band top lies 0.27 eV below r²SCAN's, and its conduction-band bottom 0.09 eV above r²SCAN's, whose gap is 1.17 eV with the supercell's settings. Unless it is said below, a deep level stays put while those edges move, so its depth changes by that edge's shift.", "The defect is neutral at every Fermi level, with no level in the gap.", "At a charge of 0, it has 2 Be at 2.26 Å and 2 Si at 2.35 Å, where P had 2 Be at 2.19 Å and 2 Si at 2.27 Å.", "These energies put the crystal 8 meV per atom above its competing phases of other formulas, which is within the functional's error, so it is taken as level with them, which narrows the chemical potentials' range or fixes them.", "Another form of this crystal is 5 meV per atom lower, so this one may be unstable to a distortion that this supercell can't hold."], "on_the_method": {"known_error": "This sort of defect wasn't checked systematically, but donors' levels deeper than 0.1 eV were 0.4 eV from measured ones on average, and anion vacancies' 0.6 eV; formation energies were 0.5 eV off for Schottky and Frenkel pairs, nearly all in halides, and a like calculation of neutral oxygen vacancies was 0.8 eV off."}}, "run_times": {"this_property": ["Our DFT code, r²SCAN single point (8 atoms, 72 k-points): 6 s on 4 vCPUs (AMD EPYC).", "Our DFT code, HSE06 single point with band energies, 2 runs (8 atoms, 5×5×5 k-mesh): 47 s (bands at 2 k-points) and 49 s (bands at 1 k-point) on 16 vCPUs (AMD EPYC).", "Our DFT code, r²SCAN single point with band energies (8 atoms, 128 k-points, bands at 4 k-points): 9 s on 4 vCPUs (AMD EPYC).", "Our DFT code, r²SCAN DFPT Γ-point phonons, permittivity and Born charges with their ground state (8 atoms, 144 k-points, 9×9×9 k-mesh for the density and further k-points of its own for the field's response): 36 s on 16 vCPUs (AMD EPYC).", "pydefect, finite-size charge corrections, 11 runs: 2 to 3 s each on 4 vCPUs (AMD EPYC), summing to 24 s.", "Its runs, timed or not, include those on the perfect crystal, and any on an element, but not those behind its hull of competing phases."]}}